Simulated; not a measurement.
{"material": "amorphous Sb₇Se₇₂Te₂₁", "family": "selector and phase-change alloys", "design": {"base": "Se", "second": "Te", "second_percent": 21, "third": "Sb", "third_percent": 7, "fourth": null, "fourth_percent": 0}, "nominal_atomic_percent": {"Sb": 7.0, "Se": 72.0, "Te": 21.0}, "method": "One cell of this glass. A learned potential (a NEP) made a melt of about 100 atoms at 1400 K. The DFT code then cooled it on r²SCAN+rVV10's own forces, from 1200 to 300 K at 14 K/ps under 0.3 GPa, at Γ, with large-core PAW datasets, a cutoff of 300 eV, a smearing of 0.15 eV, steps of 10 fs and a loose convergence of the electrons. It then relaxed the atoms and the volume at 0 K, with its usual datasets. One cell's values scatter about the glass's. The load was chosen to bring six trial glasses near their measured densities when a learned potential cooled them. So fast a quench leaves more disorder than a real glass has, and the composition may really crystallise or unmix. The DFT code calculated the cells in r²SCAN+rVV10 at Γ, without spin. A cell counts as relaxed if no force is over 0.15 eV/Å. A learned potential proposes how the ions follow a strain or a field, and directions in which it slides are pinned. That can leave one cell's modulus a fifth too high. The moduli are Voigt's averages, an upper bound. Neighbours are counted within 0.4 Å of the sum of their covalent radii but not across four-membered rings, and their means are over the atoms. The mean bond length averages each kind of bond's median. The formation energy is from the elements' crystals, in the same build and at the same cutoff but on their own k-meshes, with no correction. The electrons' responses are plain r²SCAN's. ε∞ and the Born charges are by perturbation theory, on a shifted 2×2×2 mesh. The spectrum is the DFT code's, of independent electrons on a 2×2×2 mesh, with the empty bands raised by HSE06's shift. Tauc's line is fitted where α is 100,000 to 400,000 per cm. The index is at 1550 nm, from that spectrum alone. The index leaves out the defects' absorption, below the Tauc gap or under 0.25 eV in r²SCAN. From that cut up to the foot of the range of Tauc's fit, or to 0.2 eV above the cut if that is higher, ε₂ is capped by a curve of Tauc's form, (1 − cut/E)², which is scaled to meet the spectrum there, so that ε₂ falls to zero with no step. That shape is a choice. The cut, and the share of ε₂ that the cap keeps, are the whole glass's. A nearly gapless cell's index can be a fifth from the others'. In plain r²SCAN this cell's gap is 0.34 eV at Γ, but 0.29 eV on the spectrum's mesh, so a gap at Γ overstates its band gap.", "check_against_measurements": "None of these values has been checked against measurements.", "atoms_in_the_cell": {"Sb": 6, "Se": 71, "Te": 21}, "density_g_per_cm3": 4.777, "youngs_modulus_gpa": null, "mean_coordination": 2.122, "mean_bond_length_angstrom": 2.515, "formation_energy_ev_per_atom": 0.055, "static_dielectric_constant": 15.061, "refractive_index": 3.084, "tauc_gap_ev": 1.233, "bulk_modulus_gpa": null, "shear_modulus_gpa": null, "electronic_dielectric_constant": 10.326, "hse06_gap_between_levels_at_gamma_ev": 0.631, "failures": [], "structure_relaxed_by_dft": {"cubic_cell_side_angstrom": 14.635, "positions_angstrom": {"Sb": [[1.13, 7.591, 0.11], [13.44, 12.176, 7.369], [14.413, 11.303, 3.961], [7.407, 2.348, 12.195], [5.143, 6.213, 1.36], [9.737, 5.69, 13.5]], "Se": [[4.158, 8.132, 13.692], [6.799, 1.191, 4.766], [9.354, 9.28, 11.939], [10.406, 12.835, 12.392], [5.777, 12.781, 5.827], [10.901, 11.517, 6.438], [14.36, 5.417, 10.717], [4.897, 6.993, 5.042], [3.137, 5.327, 12.043], [6.301, 0.808, 0.943], [7.941, 2.869, 7.328], [5.07, 5.01, 3.774], [12.3, 9.748, 3.735], [5.575, 4.827, 9.137], [2.632, 7.694, 5.172], [4.281, 10.595, 3.134], [13.763, 7.867, 3.739], [4.586, 14.505, 6.95], [0.247, 10.277, 6.393], [0.91, 12.812, 9.032], [3.474, 9.771, 10.164], [1.676, 6.697, 10.751], [8.63, 6.062, 11.174], [3.099, 3.367, 10.756], [13.556, 7.096, 1.542], [4.994, 4.098, 14.514], [14.05, 10.439, 14.16], [9.833, 8.01, 5.695], [5.131, 7.081, 8.854], [10.933, 1.869, 0.173], [9.158, 5.442, 2.989], [5.276, 11.434, 13.372], [10.521, 8.893, 9.777], [11.857, 7.188, 12.962], [11.817, 7.133, 6.812], [2.609, 6.546, 1.937], [8.261, 7.588, 0.029], [1.745, 1.395, 7.531], [1.744, 6.663, 7.079], [13.803, 13.592, 5.171], [0.82, 4.736, 6.051], [13.763, 1.417, 9.937], [12.299, 1.641, 12.868], [12.452, 12.464, 1.561], [13.517, 5.486, 12.912], [0.575, 10.724, 12.09], [7.096, 10.002, 7.536], [1.277, 10.054, 0.897], [9.366, 2.31, 10.516], [1.286, 13.509, 0.072], [6.828, 4.953, 12.303], [2.643, 3.239, 6.366], [3.856, 0.925, 13.272], [7.854, 11.011, 1.676], [11.078, 1.137, 6.949], [1.137, 2.909, 0.492], [2.023, 1.738, 12.078], [6.71, 11.565, 9.269], [7.467, 0.781, 8.468], [5.965, 1.43, 10.119], [6.41, 13.212, 12.329], [7.274, 2.837, 1.688], [10.707, 10.621, 13.213], [7.357, 8.026, 8.722], [9.975, 12.418, 8.362], [1.145, 3.751, 2.712], [9.518, 7.575, 2.002], [14.196, 9.221, 10.651], [5.804, 3.715, 7.024], [2.701, 14.034, 1.857], [8.609, 1.909, 3.452]], "Te": [[11.065, 5.349, 8.397], [12.099, 4.013, 1.118], [14.282, 13.747, 10.99], [5.369, 9.29, 11.902], [6.539, 9.308, 2.993], [2.198, 14.116, 5.878], [14.327, 2.118, 4.022], [11.276, 3.616, 11.554], [10.54, 13.918, 2.661], [9.252, 11.806, 3.778], [4.197, 12.075, 9.274], [12.496, 3.206, 7.231], [3.498, 1.918, 1.038], [12.173, 10.738, 9.937], [11.695, 14.429, 9.162], [8.238, 6.138, 5.304], [12.011, 3.66, 3.825], [3.882, 10.959, 5.603], [5.821, 13.992, 3.229], [13.683, 14.541, 0.589], [8.481, 13.744, 13.766]]}}, "notes_on_the_results": {"why_null": "Values of youngs_modulus_gpa, bulk_modulus_gpa and shear_modulus_gpa that aren't known to be sound are left out."}, "run_times": ["melt and quench on a learned NEP in LAMMPS, and an anneal on PET-MAD-S 1.6, of which only 4 hot melts are used here, 6 runs (98 to 102 atoms): 810 to 1,096 s each on 4 vCPUs (AMD EPYC).", "r²SCAN+rVV10 dynamics in the DFT code, for one of a quench's four stages, 16 runs (98 to 102 atoms): 191 to 331 s each on one H100.", "r²SCAN+rVV10 relaxation, 4 runs (98 to 102 atoms): 144 to 240 s each on 8 vCPUs (AMD EPYC).", "r²SCAN optical spectrum and HSE06 levels in the DFT code, 4 runs (98 to 102 atoms): 105 to 389 s each on 16 vCPUs (AMD EPYC, Intel Xeon).", "r²SCAN+rVV10 elastic constants in the DFT code, with the ions' moves proposed by the learned potential PET-MAD-S 1.6, 4 runs (98 to 102 atoms): 380 to 549 s each on 16 vCPUs (AMD EPYC, Intel Xeon).", "r²SCAN response to a field in the DFT code, 4 runs (98 to 102 atoms): 21 to 27 s each on one H100.", "r²SCAN+rVV10 force constants in the DFT code, along moves proposed by the learned potential PET-MAD-S 1.6, 4 runs (98 to 102 atoms): 130 to 354 s each on 16 vCPUs (AMD EPYC, Intel Xeon)."]}